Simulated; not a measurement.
{"formula": "BeS", "space_group": "F-43m", "property": "the gap in a hybrid made for molecules, with unscreened exchange at long range", "method": {"name": "a long-range corrected hybrid, starting from the crystal as relaxed in r²SCAN", "program": "dft", "settings": {"hybrid": "LC-wPBE"}, "run_in": "LC-ωPBE", "as_run": ["The DFT code calculated the crystal as relaxed in r²SCAN, with no atom moved, in LC-ωPBE, which has no exact exchange at short range and 100% at long range, on PBE."], "in_general": "CAM-B3LYP (Yanai et al., 2004) and LC-ωPBE (Vydrov and Scuseria, 2006) lack a crystal's screening. Spin–orbit coupling and zero-point motion are left out. Allowing for those, in our tests CAM-B3LYP's gaps were 1 to 3 eV too wide in semiconductors and main-group oxides, and LC-ωPBE's 4 to 5, reaching 5 and 7 with partly filled d shells. CAM-B3LYP was within about 1 eV in alkali halides and alkaline-earth fluorides. The DFT code gives the levels and the moments. Our own scripts find the band edges, taking levels between the k-mesh's points from a like hybrid of shorter range."}, "notes": ["The DFT code calculated the crystal as relaxed in r²SCAN, with no atom moved, in LC-ωPBE, which has no exact exchange at short range and 100% at long range, on PBE."], "values": {"band_gap_by_LC-ωPBE_in_eV": 8.9}, "structure": {"cell": {"a": 4.869}, "sites": [["Be", "4a", 0, 0, 0], ["S", "4c", 0.25, 0.25, 0.25]], "relaxed_in": "r²SCAN", "starting_structure": "a measured one from the Crystallography Open Database"}, "notes_on_the_results": {"notes": ["Band gap (LC-ωPBE): 8.90 eV, indirect, from Γ to X. The least direct gap is 12.03 eV, at a point near k = (0.09, 0.03, 0). r²SCAN's own gap is 3.59 eV, and its least direct gap is 6.21 eV. Here k is in the reciprocal axes of the conventional cell."]}, "run_times": {"this_calculation": ["LC-ωPBE single point (2 atoms, 6×6×6 k-mesh): 4 s on 16 vCPUs (AMD EPYC).", "The DFT code, double-range-separated hybrid single point with band energies (2 atoms, 6×6×6 k-mesh, bands at 2 k-points): 7 s on 16 vCPUs (AMD EPYC).", "Together these used 2.9 vCPU-minutes."]}}